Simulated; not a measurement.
{"formula": "Sc5As2P2", "space_group": "Cmce", "property": "relaxed structure and formation energy", "method": {"name": "r²SCAN", "program": "dft", "known_error": "On compounds other than oxides and halides in our tests, it missed measured formation enthalpies by 0.06 eV per atom and volumes by 1.6% on average. Its competing phases and elements may have used any of our builds. Put on one zero, their energies agreed within 0.13 meV per atom in nine of ten, but about one magnetic run in fifty ended in another state."}, "notes": ["A learned potential took the relaxation's first steps, and DFT finished it. No distortion of lower symmetry was looked for, except any that an order of spins or orbitals brings, so the crystal may be unstable against one.", "The hull is built from a list of measured and predicted phases of these elements, in the same method. Most of those were relaxed by a learned potential and then loosely by DFT, which in a few left the potential's cell as it was.", "In our tests the cohesive energies of 22 transition metals missed by 0.4 eV per atom on average, and a compound carries its elements' errors in proportion.", "The states at the Fermi level are averaged over about 0.1 eV.", "A label such as Sc1 counts that element's sites, in the structure's order.", "The formation energy is relative to hcp Sc (ferromagnetic in r²SCAN, unlike the real metal; the moments lower that metal by about 40 meV per Sc atom), black As (not its usual form) and black P (measured enthalpies usually start from red P or else from white P, which lies higher).", "Our list of phases has no other structure of this formula, so none was compared."], "caution": "Some of these results are doubtful; see the notes after them.", "structure": {"cell": {"a": 13.343, "b": 7.132, "c": 7.14}, "sites": [["Sc", "4a", 0, 0, 0], ["Sc", "16g", 0.132, 0.1586, 0.3416], ["As", "8d", 0.2014, 0, 0], ["P", "8f", 0, 0.1455, 0.6435]], "relaxed_in": "r²SCAN", "before_relaxation": {"source": "a calculated one from the Alexandria database", "space_group": "Cmce", "cell": {"a": 13.395, "b": 7.094, "c": 7.141}, "sites": [["Sc", "4a", 0, 0, 0], ["Sc", "16g", 0.1316, 0.1598, 0.3414], ["As", "8d", 0.2014, 0, 0], ["P", "8f", 0, 0.1438, 0.643]]}}, "values": {"formation_energy_eV_per_atom": -1.438, "energy_above_hull_meV_per_atom": 62, "cohesive_energy_eV_per_atom": 5.07, "band_gap_eV": 0.0, "states_at_fermi_level_per_eV_per_atom": 0.72, "unenhanced_sommerfeld_coefficient_mJ_per_K2_per_mol_of_atoms": 1.69, "density_g_per_cm3": 4.27, "volume_Å3_per_atom": 18.87, "magnetic_order": "ferromagnetic", "kind_of_order_is_decided_in_this_method": true, "net_moment_μB_per_formula_unit": 2.05, "dimensions_of_bonding": 3, "is_polar": false, "nearest_neighbours_Å": {"Sc–P": 2.66, "Sc–As": 2.69}, "neighbours": {"Sc1": "2 As at 2.69 Å, 4 P (2 at 2.73 and 2 at 2.75 Å) and 8 Sc at 3.21 Å [ScAs₂P₄ octahedron]", "Sc2": "3 P (1 at 2.66, 1 at 2.79 and 1 at 2.80 Å), 3 As (1 at 2.74 and 2 at 2.84 Å) and 5 Sc at 3.20 to 3.52 Å", "As": "7 Sc (1 at 2.69, 2 at 2.74 and 4 at 2.84 Å)", "P": "8 Sc at 2.66 to 2.80 Å"}, "lowest_mixture_of_other_formulas": [{"formula": "Sc3P2", "space_group": "Pnma", "share_of_atoms": 0.556, "formation_energy_eV_per_atom": -1.425, "structure_is_from": "the Materials Project"}, {"formula": "ScAs", "space_group": "Fm-3m", "share_of_atoms": 0.444, "formation_energy_eV_per_atom": -1.593, "structure_is_from": "the Materials Project"}], "energy_above_that_mixture_meV_per_atom": 62}, "notes_on_the_results": {"notes": ["Through its 2 As and 4 P, Sc1 shares faces with 8 Sc, and corners with 16 Sc (Sc–P/As–Sc 134 to 144°). Through its 3 As and 3 P, Sc2 shares faces with 4 Sc, edges with 7 Sc, and corners with 13 Sc (Sc–As/P–Sc 117 to 144°).", "DFT often gives a metal weak moments that the real one lacks, so this one's may not be real."]}, "run_times": {"relaxation_and_ground_state": ["The learned potential PET-MAD, first guess at the structure, which DFT may not use (18 atoms): 14 s on 4 vCPUs (Intel Xeon).", "r²SCAN single point, 2 runs (18 atoms): 28 s (96 k-points, light settings) and 40 s (36 k-points, spin-polarised) on 4 vCPUs (Intel Xeon).", "r²SCAN single point, 8 runs (18 atoms): from 12 s (300 k-points) to 82 s (300 k-points, spin-polarised) on 16 vCPUs, summing to 4.8 min.", "r²SCAN relaxation, 2 runs (18 atoms, 5 steps): 12 s (144 k-points) and 31 s (128 k-points, spin-polarised) on 16 vCPUs (AMD EPYC).", "r²SCAN single point with band energies, 3 runs (18 atoms, 300 k-points, spin-polarised): from 25 s (bands at 14 k-points) to 95 s (bands at 127 k-points) on 16 vCPUs, summing to 2.7 min.", "Together these used 2.3 vCPU-hours."]}}